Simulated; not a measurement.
{"formula": "InUCl6", "space_group": "R-3", "property": "effective masses", "method": {"name": "r²SCAN+U without spin–orbit coupling or phonons, as the bare bands' conductivity masses, averaged over each edge's carriers at 300 K", "program": "The DFT code and BoltzTraP2 26.3.1"}, "notes": ["A carrier's mass is the harmonic mean over directions.", "The distance to the next band is the least at one k-point, among the states within 0.1 eV of the edge.", "The masses are averaged over magnetic domains.", "The moments are held in their order, which a real crystal may have lost at 300 K. Another order, even of nearly the same energy, can halve or double a heavy mass.", "These masses can depend strongly on the U, and with the same U two codes differed by a quarter in one of our tests. Real carriers in such a crystal may hop as small polarons, which are left out.", "In reality an actinide's 5f bands are much changed by spin–orbit coupling and by correlation, which are left out, so the figures for any edge that is made of them are only a rough guide.", "The remaining notes are on the crystal's structure and ground state.", "The ground state's moments on uranium are the spins alone, without the orbital moments that spin–orbit coupling brings. The real moments on uranium, and their order, may be quite different, or they may vanish.", "In our tests on UO₂, CeO₂ and CeF₃, the gap in r²SCAN+U was about 1 to 3 eV too narrow (against the measured gaps in Chen and Kaltsoyannis, J. Phys. Chem. C 126, 11426, 2022; Lukens et al., Chemical Science, 2023; and Itoh et al., Journal of Luminescence, 2009).", "With spin–orbit coupling a gap in r²SCAN+U is usually too narrow, so it needn't be nearer the real one than the gap without.", "r²SCAN+U can choose the wrong magnetic order, or give one to a crystal that really has none."], "caution": "Some of these results are doubtful; see the notes after them.", "structure": {"cell": {"a": 6.851, "c": 19.299}, "sites": [["In", "3a", 0, 0, 0], ["U", "3b", 0, 0, 0.5], ["Cl", "18f", 0.0118, 0.3873, 0.0907]], "relaxed_in": "r²SCAN+U (U = 1 eV on uranium)", "starting_structure": "a calculated one from the Open Quantum Materials Database"}, "values": {"electron_mass_mₑ": 26, "electron_masses_by_direction_mₑ": {"in the ab plane": 23, "along c": 36}, "electron_density_of_states_mass_mₑ": 18, "effective_density_of_conduction_states_at_300_K_per_cm3": 2e+21, "distance_to_the_next_conduction_band_of_its_spin_eV": 0.0, "hole_mass_mₑ": 5.3, "hole_masses_by_direction_mₑ": {"in the ab plane": 10, "along c": 2.7}, "hole_density_of_states_mass_mₑ": 6.0, "effective_density_of_valence_states_at_300_K_per_cm3": 3.7e+20, "distance_to_the_next_valence_band_of_its_spin_eV": 0.0}, "ground_state": {"method": "r²SCAN+U", "program": "dft", "energy_above_hull_meV_per_atom": 186, "magnetic_order": "antiferromagnetic"}, "notes_on_the_results": {"notes": ["The magnetic cell is twice as large as the crystal's primitive cell. That folds the bands, so the next band can be the same one, brought from another wavevector."], "on_the_method": {"known_error": "We have no test on magnets or on bands as narrow as its electrons' and holes', whose masses depend strongly on the functional and the U, and whose real carriers often hop as small polarons."}}, "run_times": {"this_property": ["r²SCAN+U single point with band energies, 5 runs (16 atoms, 100 k-points, spin-polarised): from 44 s (bands at 14 k-points) to 4.8 min (bands at 303 k-points) on 16 vCPUs, summing to 11 min.", "BoltzTraP2, band interpolation and Boltzmann transport (16 atoms, 20 bands, 333 irreducible k-points): 7 s on 4 vCPUs (AMD EPYC).", "Together these used 3.0 vCPU-hours."]}}